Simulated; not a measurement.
{"formula": "InAsO4", "space_group": "Cmcm", "property": "elastic stiffness", "method": {"name": "r²SCAN, from the stresses under strains of about 1% with the atoms relaxed, at 0 K", "program": "dft", "known_error": "In our tests of r²SCAN on semiconductors and insulators without moments, the bulk modulus was typically 6% from the measured one (167 crystals), and the shear modulus 4%, mostly too high (57)."}, "notes": ["The constants are the independent ones, in Voigt's notation, with x along a and y in the plane of a and b.", "The first three moduli are a polycrystal's, as Hill's means of Reuss's and Voigt's bounds, and they give the sound speeds and the Debye temperature. The hydrostatic bulk modulus is a single crystal's, in the limit of zero pressure. The minimum conductivity is Cahill's estimate of what vibrations alone would carry in the same solid fully disordered, at high temperature, and isn't the crystal's.", "An elastically stable crystal can still have unstable vibrations.", "The remaining notes are on the crystal's structure and ground state.", "The gap of an oxide of Zn, Cd, In or tetravalent Sn in r²SCAN is often half the real one."], "values": {"bulk_modulus_GPa": 83.6, "shear_modulus_GPa": 45.1, "young_modulus_GPa": 115, "poisson_ratio": 0.27, "elastically_stable": true, "elastic_constants_GPa": {"C11": 233, "C12": 63.9, "C13": 69.9, "C22": 85.7, "C23": 50.3, "C33": 141, "C44": 58.7, "C55": 57.9, "C66": 32.8}, "density_g_per_cm3": 5.36, "hydrostatic_bulk_modulus_GPa": 75.2, "bulk_modulus_bounds_GPa": [75.2, 92.0], "shear_modulus_bounds_GPa": [41.9, 48.2], "universal_anisotropy_index": 0.99, "bulk_over_shear_modulus": 1.86, "young_moduli_along_x_y_z_GPa": [176, 60.1, 106], "linear_compressibilities_along_x_y_z_per_TPa": [0.76, 9.05, 3.48], "longitudinal_sound_speed_km_per_s": 5.18, "transverse_sound_speed_km_per_s": 2.9, "mean_sound_speed_km_per_s": 3.23, "debye_temperature_K": 408, "minimum_lattice_thermal_conductivity_W_per_m_K": 1.1}, "structure": {"cell": {"a": 5.587, "b": 8.2, "c": 6.863}, "sites": [["In", "4a", 0, 0, 0], ["As", "4c", 0, 0.3547, 0.25], ["O", "8f", 0, 0.2525, 0.0405], ["O", "8g", 0.2495, 0.9763, 0.25]], "relaxed_in": "r²SCAN", "starting_structure": "a calculated one, made by putting other elements into a structure from the Materials Project or the Crystallography Open Database and relaxing it with the learned potential PET-OMat"}, "ground_state": {"method": "r²SCAN", "program": "dft", "energy_above_hull_meV_per_atom": 0, "magnetic_order": "none"}, "run_times": {"this_property": ["r²SCAN relaxation in a fixed cell for the elastic constants, 7 runs (12 atoms, 144 k-points): from 8 s (2 steps) to 14 s (6 steps) on 16 vCPUs (AMD EPYC), summing to 82 s."]}}